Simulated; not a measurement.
{"series": "Reduction of M(III) with 1 × benzotriazole, at a net charge of +3, to M(II), with no proton", "what_changes": "the element M", "about": "These values are gathered from the members' own records, and the series may have further members that aren't given here. A pair of members is compared in the methods that have both. The methods disagree on it if two put it in opposite orders, each by more than any stated margin, and it's otherwise too close to tell if one is within that margin. Signs are counted likewise. A percentage is null where the mean size is within the margin. Agreement between methods doesn't show that they're right.", "quantities": [{"quantity": "standard potential against the hydrogen electrode, in V, with 12 outer waters", "methods_and_checks": ["Single points in def2-TZVPD and SMD water, with any CCSD(T) in a local approximation (DLPNO) and near its basis limit, on B3LYP-D4's structures and vibrations of the lowest forms that a learned potential proposed, at 25 °C. Any CCSD(T) has ωB97M-V's outer waters. All methods share their arrangements, which scatter by about 6 kJ/mol a solute, so small differences between members may be chance. Against 76 potentials that were measured, or follow from measured constants, ωB97M-V's values with 12 outer waters were 0.20 V off on average (34% of their mean size), with a mean error of +0.12. The other methods' average misses were: PBE0-D3(BJ) 0.19, r²SCAN-D4 0.31, CCSD(T) 0.08 (on 12). Between like-charged cases that differ only in the ion or the ligand, the 104 changes were off by 35% of their measured mean size, and 96% of the 83 of 0.2 V or more had the right sign. Within one oxidation state, the 46 changes were off by 14% of their measured mean size, and 100% of the 35 of 0.2 V or more had the right sign. The check of ωB97M-V, whose marks were 0.3 V, 50% and 85%, was passed."], "members": [{"member": "Fe", "note": "[Fe(C₆H₅N₃)(H₂O)₅]³⁺ + e⁻ ⇌ [Fe(C₆H₅N₃)(H₂O)₅]²⁺. Its record lists a doubt.", "ωB97M-V": 1.07, "PBE0-D3(BJ)": 0.95, "r²SCAN-D4": 0.41}, {"member": "Co", "note": "[Co(C₆H₅N₃)(H₂O)₅]³⁺ + e⁻ ⇌ [Co(C₆H₅N₃)(H₂O)₅]²⁺.", "ωB97M-V": 1.77, "PBE0-D3(BJ)": 1.94, "r²SCAN-D4": 0.99}, {"member": "Ru", "note": "[Ru(C₆H₅N₃)(H₂O)₅]³⁺ + e⁻ ⇌ [Ru(C₆H₅N₃)(H₂O)₅]²⁺. Its record lists a doubt.", "ωB97M-V": 0.44, "PBE0-D3(BJ)": 0.49, "r²SCAN-D4": 0.23}], "agreement": {"margin": 0.05, "all methods": {"on_each_member's_sign": {"agree": 3, "disagree": 0}, "on_each_pair's_order": {"agree": 3, "disagree": 0}}, "PBE0-D3(BJ) against ωB97M-V": {"on_each_member's_sign": {"agree": 3, "disagree": 0}, "on_each_pair's_order": {"agree": 3, "disagree": 0}, "mean_difference": 0.0333, "mean_absolute_difference_as_percent_of_the_mean_size": 10.4, "mean_absolute_difference_in_changes_between_members_as_percent_of_their_mean_size": 21.8}, "r²SCAN-D4 against ωB97M-V": {"on_each_member's_sign": {"agree": 3, "disagree": 0}, "on_each_pair's_order": {"agree": 3, "disagree": 0}, "mean_difference": -0.55, "mean_absolute_difference_as_percent_of_the_mean_size": 50.3, "mean_absolute_difference_in_changes_between_members_as_percent_of_their_mean_size": 42.9}}}, {"quantity": "standard potential against the hydrogen electrode, in V, with no outer waters", "methods_and_checks": ["Single points in def2-TZVPD and SMD water, with any CCSD(T) in a local approximation (DLPNO) and near its basis limit, on B3LYP-D4's structures and vibrations of the lowest forms that a learned potential proposed, at 25 °C. Each species' form was chosen by ωB97M-V, allowing for outer waters, and so needn't be its lowest without them, or in another method. Against 76 potentials that were measured, or follow from measured constants, ωB97M-V's values with no outer waters were 0.47 V off on average (83% of their mean size), with a mean error of +0.43. The other methods' average misses were: PBE0-D3(BJ) 0.36, r²SCAN-D4 0.27, LC-ωPBE-D3(BJ) 0.44, CCSD(T) 0.29 (on 12). Between like-charged cases that differ only in the ion or the ligand, the 104 changes were off by 29% of their measured mean size, and 99% of the 83 of 0.2 V or more had the right sign. Within one oxidation state, the 46 changes were off by 18% of their measured mean size, and 100% of the 35 of 0.2 V or more had the right sign. The check of ωB97M-V, whose marks were 0.3 V, 50% and 85%, was missed."], "members": [{"member": "Fe", "note": "[Fe(C₆H₅N₃)(H₂O)₅]³⁺ + e⁻ ⇌ [Fe(C₆H₅N₃)(H₂O)₅]²⁺. Its record lists a doubt.", "ωB97M-V": 1.94, "PBE0-D3(BJ)": 1.63, "r²SCAN-D4": 1.14, "LC-ωPBE-D3(BJ)": 1.92}, {"member": "Co", "note": "[Co(C₆H₅N₃)(H₂O)₅]³⁺ + e⁻ ⇌ [Co(C₆H₅N₃)(H₂O)₅]²⁺.", "ωB97M-V": 2.61, "PBE0-D3(BJ)": 2.62, "r²SCAN-D4": 1.75, "LC-ωPBE-D3(BJ)": 2.41}, {"member": "Ru", "note": "[Ru(C₆H₅N₃)(H₂O)₅]³⁺ + e⁻ ⇌ [Ru(C₆H₅N₃)(H₂O)₅]²⁺. Its record lists a doubt.", "ωB97M-V": 1.13, "PBE0-D3(BJ)": 0.86, "r²SCAN-D4": 0.69, "LC-ωPBE-D3(BJ)": 0.83}], "agreement": {"margin": 0.05, "all methods": {"on_each_member's_sign": {"agree": 3, "disagree": 0}, "on_each_pair's_order": {"agree": 3, "disagree": 0}}, "PBE0-D3(BJ) against ωB97M-V": {"on_each_member's_sign": {"agree": 3, "disagree": 0}, "on_each_pair's_order": {"agree": 3, "disagree": 0}, "mean_difference": -0.19, "mean_absolute_difference_as_percent_of_the_mean_size": 10.4, "mean_absolute_difference_in_changes_between_members_as_percent_of_their_mean_size": 21.6}, "r²SCAN-D4 against ωB97M-V": {"on_each_member's_sign": {"agree": 3, "disagree": 0}, "on_each_pair's_order": {"agree": 3, "disagree": 0}, "mean_difference": -0.7, "mean_absolute_difference_as_percent_of_the_mean_size": 37.0, "mean_absolute_difference_in_changes_between_members_as_percent_of_their_mean_size": 28.4}, "LC-ωPBE-D3(BJ) against ωB97M-V": {"on_each_member's_sign": {"agree": 3, "disagree": 0}, "on_each_pair's_order": {"agree": 3, "disagree": 0}, "mean_difference": -0.173, "mean_absolute_difference_as_percent_of_the_mean_size": 9.2, "mean_absolute_difference_in_changes_between_members_as_percent_of_their_mean_size": 18.9}}}]}